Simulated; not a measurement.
{"formula": "MgHgSe2", "space_group": "P3m1", "property": "point defect", "of": {"defect": "Hg vacancy"}, "method": {"name": "r²SCAN+rVV10 supercell at one k-point, searched from several starting structures in PBEsol, corrected for its size, and set against HSE06's band edges", "program": "VASP 6.6.1, with our DFT code for the band edges and the permittivity, and pydefect 0.10.1 for the correction"}, "notes": ["Charges from +4 to −2 were calculated, in a supercell of 48 atoms whose images lie 11.0 Å apart. There, at one mean-value k-point, away from Γ, VASP relaxed 28 defect structures with PBEsol, and then, with r²SCAN+rVV10, the best at each charge that the defect held. A relaxation stops, often at its first step in the second functional, once it is predicted to gain under 4 meV more in the first or 8 meV in the second, and that gain is counted. One that runs out of steps may have up to 50 meV left. The size correction (after Kumagai and Oba) uses a static permittivity of 10.8 to 13.1 by axis.", "Only the nearest neighbours are listed, so longer bonds may be left out.", "The remaining notes are on the crystal's structure and ground state.", "Without spin–orbit coupling, a narrow gap in r²SCAN+rVV10 of a compound of Sb, Te, Hg or Tl can be too wide as well as too narrow."], "caution": "Some of these results are doubtful; see the notes after them.", "structure": {"cell": {"a": 4.279, "c": 6.94}, "sites": [["Mg", "1a", 0, 0, 0], ["Hg", "1b", "1/3", "2/3", 0.4892], ["Se", "1a", 0, 0, 0.6283], ["Se", "1b", "1/3", "2/3", 0.106]], "relaxed_in": "r²SCAN+rVV10", "starting_structure": "a calculated one from the Open Quantum Materials Database"}, "values": {"stable_charges": null, "transition_levels": null, "formation_energy_with_fermi_level_at_valence_band_top_eV": null, "formation_energy_with_fermi_level_in_mid_gap_eV": null}, "ground_state": {"method": "r²SCAN+rVV10", "program": "our DFT code", "energy_above_hull_meV_per_atom": 38, "magnetic_order": "none"}, "notes_on_the_results": {"notes": ["The band edges are HSE06's, by our DFT code, 1.1 eV apart. Aligned by the mean electrostatic potential, HSE06's valence-band top lies 0.27 eV below r²SCAN+rVV10's, and its conduction-band bottom 0.22 eV above r²SCAN+rVV10's, whose gap is 0.66 eV with the supercell's settings. These values leave out spin–orbit coupling, which narrows the ground state's gap by 0.09 eV. Unless it is said below, a deep level stays put while those edges move, so its depth changes by that edge's shift.", "The defect's levels aren't settled, since at a charge of +2 the whole cell rearranged. Started from the same rearrangement, the perfect supercell gains nothing that matters in PBEsol, so the rearrangement is the defect's own, and reaches too far for this cell.", "The study goes on without counting those runs of the defect, so none of the numbers below is settled. As the Fermi level rises through the gap, the defect's charge goes from +2 to 0, then −1, then −2. (+2/0) lies 0.22 eV above the valence-band top and 0.93 eV below the conduction-band bottom. It takes more than one electron at once, and there the charge +1 lies at most 0.22 eV higher (which is what a free hole adds to the charge of 0), so the size of any negative U isn't known. (0/−1) isn't settled: it comes out 0.43 eV above the valence-band top and 0.71 eV below the conduction-band bottom, but would move towards the trapped hole's level by as much as that one is too deep. The crossing (0/−2) doesn't depend on that, and lies 0.59 eV above the valence-band top. (−1/−2) lies 0.74 eV above the valence-band top and 0.41 eV below the conduction-band bottom: its hole traps itself on a single Se (one with 3 Mg neighbours). That comes from the closed shell's own orbital, counted from the band edge, which avoids the self-interaction that spreads such a carrier. This level moves with that edge, so HSE06's shift is no part of its depth.", "At a charge of −2, its 4 nearest Se (at first 2.65 Å away) move by 0.1 to 0.4 Å inwards. At a charge of 0, its 4 nearest Se (at first 2.65 Å away) move by 0.1 to 0.7 Å inwards, and two Se have formed a bond of 2.41 Å. At a charge of +2, one Se atom nearby moves 1.9 Å towards the site, and then has 2 Se at 2.39 Å. At a charge of −1 the defect has the trapped hole. 72% of its orbital is on one Se. The Se's 3 bonds to Mg, of 2.51 Å, lengthen by 0.11 Å. The Se moves 0.30 Å relative to those neighbours.", "Formation energy, not settled: 1.57 eV with the Fermi level in mid-gap (1.27 eV at the valence-band top and 0.59 eV at the conduction-band bottom), under the conditions of growth that favour the defect most, with a chemical potential, counted from the element at 0 K, of −0.44 eV for Hg, in equilibrium with solid HgSe from the Materials Project, solid MgSe from the Materials Project and solid MgSe₂ from the Materials Project. Under the conditions that favour it least, it costs 0.44 eV more. These energies put the crystal 38 meV per atom above its competing phases of other formulas, so it is taken as level with them, which narrows the chemical potentials' range or fixes them.", "At a charge of −1 the defect can capture an electron from the conduction-band bottom, which frees 0.41 eV. Its luminescence isn't settled, since its levels aren't, so these numbers are only for information. The atoms then move, by 4.4 amu^½ Å in mass-weighted distance, and give 0.41 eV to phonons, so the emission peaks at 0.00 eV. Of that relaxation, 0.10 eV is the correction for the cell's size, mostly for the ions' polarisation beyond it. The motion and its forces are only those within the cell. By the forces that set off that motion, the phonons' mean energy is 28 meV, and so the Huang–Rhys factor is 14. That makes the band 0.25 eV wide at half its height in the cold, and 0.36 eV at 300 K. The two states' parabolas cross 0.00 eV up, which is the classical barrier to capture without light. Any error in HSE06's gap passes into these energies.", "At a charge of +3, +2 and 0 at least one starting structure didn't settle, or rearranged the whole cell, and is left out. At a charge of 0 or above, the vacancy's holes can bond the anions around it in many ways. So further starting structures brought those anions together, or moved one towards the empty site. The most promising new structures, if any, were also relaxed in r²SCAN+rVV10, and count where it finds them clearly lower. A still lower one isn't ruled out. That near the valence-band top, and at so high a charge, (+2/0) may not lie in the gap at all, given the error of the correction for the cell's size.", "These further numbers aren't settled. Another state at a charge of +2 isn't counted, since the whole cell rearranged. If it is counted, then by r²SCAN+rVV10's own states, at +4, +3, +2, +1, 0 and −2, without the trapped one, (+2/0) lies 0.27 eV above the valence-band top.", "Another form of this crystal is 3 meV per atom lower, so this one may be unstable to a distortion that this supercell can't hold."], "on_the_method": {"known_error": "This sort of defect wasn't checked systematically, but donors' levels deeper than 0.1 eV were 0.4 eV from measured ones on average, and anion vacancies' 0.6 eV; formation energies were 0.5 eV off for Schottky and Frenkel pairs, nearly all in halides, and a like calculation of neutral oxygen vacancies was 0.8 eV off."}}, "run_times": {"this_property": ["Our DFT code, r²SCAN single point, 2 runs (4 atoms): 5 s (108 k-points) and 10 s (450 k-points) on 4 vCPUs (AMD EPYC).", "Our DFT code, r²SCAN single point with band energies, 2 runs (4 atoms, 243 k-points): 5 s (bands at 4 k-points) and 13 s (bands at 173 k-points) on 4 vCPUs (AMD EPYC).", "Our DFT code, HSE06 single point (4 atoms, 196 k-points): 22 s on 16 vCPUs (AMD EPYC).", "Our DFT code, r²SCAN single point with band energies (4 atoms, 240 k-points, bands at 4 k-points): 7 s on 4 vCPUs (AMD EPYC).", "Our DFT code, r²SCAN DFPT Γ-point phonons, permittivity and Born charges with their ground state (4 atoms, 450 k-points, further k-points of its own for the field's response): 26 s on 16 vCPUs (AMD EPYC).", "pydefect, finite-size charge corrections, 35 runs: 2 to 5 s each on 4 vCPUs (AMD EPYC), summing to 78 s.", "Its runs, timed or not, include those on the perfect crystal, and any on an element, but not those behind its hull of competing phases."]}}